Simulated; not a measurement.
{"formula": "Ca2Mg", "space_group": "P4/mmm", "property": "electric field gradients and quadrupole couplings", "method": {"name": "r²SCAN", "program": "dft", "known_error": "In our tests on 74 crystals, 83 quadrupole couplings of various elements lay typically 10% from the measured ones, and within 25% four times in five, though small ones can be far off."}, "notes": ["The gradients are for atoms at rest. Vzz is the tensor's principal value of largest size. A coupling is the size of eQVzz/h, for the isotope's tabulated quadrupole moment Q (Stone, IAEA, INDC(NDS)-0833, 2021). A site's number counts its element's sites in the structure's order."], "caution": "Some of these results are doubtful; see the notes after them.", "structure": {"cell": {"a": 3.979, "c": 13.387}, "sites": [["Ca", "1a", 0, 0, 0], ["Ca", "1d", 0.5, 0.5, 0.5], ["Ca", "2g", 0, 0, 0.295], ["Mg", "2h", 0.5, 0.5, 0.1481]], "relaxed_in": "r²SCAN", "starting_structure": "a calculated one from the Alexandria database"}, "values": {"sites": {"Ca1": {"Vzz_1e21_V_per_m2": -0.05, "asymmetry": 0.0, "isotope": "43Ca", "quadrupole_coupling_size_MHz": 0.048, "highest_NQR_line_MHz": 0.01}, "Ca2": {"Vzz_1e21_V_per_m2": -0.13, "asymmetry": 0.0, "isotope": "43Ca", "quadrupole_coupling_size_MHz": 0.124, "highest_NQR_line_MHz": 0.027}, "Ca3": {"Vzz_1e21_V_per_m2": 0.1, "asymmetry": 0.0, "isotope": "43Ca", "quadrupole_coupling_size_MHz": 0.094, "highest_NQR_line_MHz": 0.02}, "Mg": {"Vzz_1e21_V_per_m2": 0.06, "asymmetry": 0.0, "Vzz_axis": "along c", "isotope": "25Mg", "quadrupole_coupling_size_MHz": 0.276, "highest_NQR_line_MHz": 0.083}}}, "ground_state": {"method": "r²SCAN", "program": "dft", "energy_above_hull_meV_per_atom": 13, "magnetic_order": "none"}, "notes_on_the_results": {"notes": ["At Ca1, Ca2 and Ca3, a coarser mesh of k-points may change the gradient by up to a quarter, or by 0.04 × 10²¹ V/m² where it is small."]}, "run_times": {"this_property": ["r²SCAN single point with electric field gradients (6 atoms, 1,800 k-points): 4 s on 16 vCPUs (AMD EPYC).", "r²SCAN single point with electric field gradients (6 atoms, 864 k-points): 17 s on 4 vCPUs (Intel Xeon).", "Together these used 2.2 vCPU-minutes."]}}